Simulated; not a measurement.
{"formula": "Sr3TiO5", "space_group": "I4/mcm", "property": "surface energy and band edges", "of": {"face": "(1 1 0)", "termination": "half a plane of Sr2O2, with Sr at 0.69 Å beneath it as cut"}, "method": {"name": "r²SCAN on a slab", "program": "dft"}, "notes": ["The cut leaves half of one plane on each side, and a face that ends in a whole plane can have very different values.", "The cut breaks 32.2 Sr–O (2.45 to 2.87 Å) bonds per nm², for the two new faces together.", "The slab is bare and stoichiometric. A learned potential (PET-OMat) chose its cut and starting positions, from which r²SCAN relaxed it, with its middle held.", "The remaining notes are on the crystal's structure and ground state.", "In a wide-gap oxide of Ti, V, Nb, Ta, Mo or W, the gap in r²SCAN is typically 0 to 15% below the measured edge of absorption, by our tests."], "caution": "Some of these results are doubtful; see the notes after them.", "values": {"surface_energy_J_per_m2": null, "ionisation_energy_eV": null, "electron_affinity_eV": null}, "structure": {"cell": {"a": 6.897, "c": 11.448}, "sites": [["Sr", "4a", 0, 0, 0.25], ["Sr", "8h", 0.1791, 0.6791, 0], ["Ti", "4b", 0, 0.5, 0.25], ["O", "4c", 0, 0, 0], ["O", "16l", 0.1453, 0.6453, 0.3474]], "relaxed_in": "r²SCAN", "starting_structure": "a calculated one from the Alexandria database", "slab": {"atoms": 54, "thickness_A": 14.6, "surface_cell": {"a": 7.52, "b": 7.52, "gamma": 99.1}}}, "ground_state": {"method": "r²SCAN", "program": "dft", "energy_above_hull_meV_per_atom": 64, "magnetic_order": "none"}, "notes_on_the_results": {"notes": ["More than 3.5 Å below the face, neighbouring atoms move 0.5 Å against each other as the slab relaxes, so it may no longer be a piece of this crystal. So its figures are unreliable, and none is given as a value."], "on_the_method": {"known_error": "None applies, since it gives no value."}}, "run_times": {"this_property": ["The learned potential PET-OMat, first guess at the structure, which DFT may not use (18 atoms): 18 s on 4 vCPUs (Intel Xeon).", "The learned potential PET-OMat, screening and relaxations of candidate slabs, 4 runs (at most 128 atoms): from 3.2 min (1 face) to 12 min (12 faces) on 16 vCPUs (AMD EPYC), summing to 25 min.", "r²SCAN relaxation in a fixed cell (90 atoms, 4 k-points, cell with vacuum, 7 steps): 5 s on one H100 GPU.", "r²SCAN relaxation in a fixed cell, 8 runs (cell with vacuum): from 18 s (54 atoms, 6 k-points, 7 steps) to 4.3 min (144 atoms, 4 k-points, 10 steps) on 16 vCPUs, summing to 12 min.", "r²SCAN single point, 4 runs: from 15 s (18 atoms, 45 k-points) to 3.9 min (90 atoms, 6 k-points, cell with vacuum) on 4 vCPUs (Intel Xeon), summing to 5.2 min.", "r²SCAN single point, 11 runs (cell with vacuum): from 11 s (90 atoms, 2 k-points) to 2.2 min (144 atoms, 6 k-points) on 16 vCPUs, summing to 7.7 min.", "r²SCAN single point with band energies, 4 runs (cell with vacuum): from 72 s (90 atoms, 9 k-points, bands at 13 k-points) to 3.6 min (144 atoms, 6 k-points, bands at 14 k-points) on 16 vCPUs, summing to 9.4 min.", "r²SCAN single point with band energies (18 atoms, 3×3×3 k-mesh, bands at 1 k-point): 9 s on 4 vCPUs (Intel Xeon).", "HSE06 single point with band energies (18 atoms, 3×3×3 k-mesh, bands at 2 k-points): 12 s on 16 vCPUs (AMD EPYC).", "HSE06 single point, 2 runs (cell with vacuum): 94 s (54 atoms, 4 k-points) and 99 s (90 atoms, 2 k-points) on 16 vCPUs (Intel Xeon).", "Together these used 16 vCPU-hours and 5 s of an H100.", "These runs were for 5 cuts of its faces together."]}}